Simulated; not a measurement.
{"what": "the O 1s, Ga 2p and In 3d XPS lines at a defect", "defect": "a vacancy of O", "passivant": "2 H", "place": "1.8 Å into the amorphous InGaZn₄O₇ from interface 1, amorphous InGaZn₄O₇ under amorphous HfO₂", "stack": "amorphous HfO₂ on amorphous InGaZn₄O₇", "series": ["XPS lines: the passivants of one O vacancy (at O92, a vacancy of O) in a stack of amorphous HfO₂ on amorphous InGaZn₄O₇, by the passivant", "XPS lines: 2 H at the O vacancy of amorphous InGaZn₄O₇ in a stack of amorphous HfO₂ on amorphous InGaZn₄O₇, by its depth at interface 1, amorphous InGaZn₄O₇ under amorphous HfO₂"], "model": "The clean cell has 263 atoms and is 11.0 × 11.0 Å in the plane. It repeats 14 Å of amorphous InGaZn₄O₇ and 12 Å of amorphous HfO₂, with no vacuum. The periodic stack has 14 Å of amorphous InGaZn₄O₇ and 12 Å of amorphous HfO₂, with two abrupt interfaces and no hydrogen. Both glasses were melted and quenched together, with walls to keep their cations from mixing, on the learned potential NEP89, and then annealed on the learned potential PET-MAD, while a restraint kept the layers from polarising along the normal. This one was chosen from 10 that r²SCAN relaxed, by their energies, gaps, built-in fields and odd coordinations. r²SCAN aged it by keeping whichever of 560 local disturbances lowered it, and relaxed its atoms and its period at a fixed area. It is one model of many possible local structures.", "method": "XPS binding energies by ΔSCF in VASP 6.6.1, with plane waves to 420 eV and PAW potentials, in the screened hybrid HSE06, the meta-GGA r²SCAN and the GGA PBEsol, each self-consistent. A binding energy is the total energy with one core electron taken from one atom, less the ground state's, with the atoms held. The valence electrons relax about the hole. The hole is spherical and has no spin, and the other core electrons are frozen, so there are no multiplets, spin–orbit splittings, satellites or widths. The structures were relaxed beforehand in our DFT code's HSE06. The runs have the one k-point (¼, ¼, ¼). The electron leaves the cell, and the hole's periodic images are removed by this study's own solution of Komsa and Pasquarello's model, with the layers' calculated optical permittivities. That leaves a lone hole at its nearest interface, with the thick layer on each side going on for ever, and with any layer of under 8.5 Å between them as it is. No layer has free carriers. The defect has the lowest form that a search found near its site, from starts that were built by rule or proposed by learned potentials. It's named as it was built, and its bonds show what it became. Only a few of the added and near atoms have a hole. Most near ones were picked for a bond to an added atom or for the largest change of their potential in our DFT code, so they aren't typical. Each charge has the spin that a search for lower electronic states found in our DFT code, and keeps it with the hole. Of the charges that stayed at the defect, those given are up to three that HSE06 has lowest as the Fermi level crosses the upper half of the gap of amorphous InGaZn₄O₇, with the one at its top, and the neutral one of a bare O vacancy. None under −4 was tried, and those over +4 only for some impurities and added protons. The defect's own images are removed by that model too, with static permittivities, and its cell is lined up with the clean stack at the far atoms. The PAW files are Ga_d, H, Hf_sv_GW, In_d, O and Zn. VASP's warning from BRMIX comes once, as a charged cell's run starts from neutral atoms' densities, and is harmless there. Where mixing didn't settle, a run went on by direct minimisation, and any error from FEXCP is that first try's.", "known_errors": "Against measurements, this study's HSE06 values (r²SCAN's at metals) were off on average by 0.32 eV (28.4%) in 55 shifts of atoms at interfaces or defects (with the right sign in 50 of the 51 of 0.3 eV or more), 0.33 eV (12.1%) in 16 shifts between layers (with the right sign in 16 of the 16 of 0.3 eV or more) and 0.42 eV (42% of a typical shift of 1 eV) in 38 lines counted from another element's or from a metal's Fermi level. Our marks are 25% with nine right signs in ten for each of the first two groups, and 0.5 eV for the third. By those, the first misses. Without GeO₂'s values, whose miss led us to change Ge's PAW file, the first group was 0.29 eV (26.6%) off, and the first misses. 49 more measured values have no calculated one. A measured peak's assignment to a bonding is itself often inferred, and some were measured on another shell, as Ga's and Ge's 3d. Of the shifts in the first two groups, O's 12 were 0.50 eV (32.1%) off; Ga's 6 were 0.39 eV (55%) off, too small; In's 2 were 0.20 eV (41%) off, too small. As a test of the frozen core, HSE06's shifts between gas molecules were set against all-electron ΔSCF in PySCF: O 1s was, on average over 15 shifts, 0.02 eV (1%) off; Ga 2p was, on average over 2 shifts, 0.08 eV (5%) too large; In 3d was, in one shift, within 0.01 eV (1%). In r²SCAN, a cell of twice the area moved six shifts in three clean stacks by up to 0.04 eV (4% of a shift of 1 eV), and a 4 × 4 mesh of k-points by up to 0.01. A shift between two layers includes this model's interface dipole. Its error can only be judged from the band offsets, which have the functional's own error too. Over this study's defects the size checks average 0.02, 0.03 and 0.07 eV at charges 0, ±1 and ±2 (about 9, 3 and 6% of the initial-state changes), though far-reaching forms have none. At ±3 and ±4, where few have one, the correction for the defect's images averages 0.4 eV (25%). No higher charge has one, so those are the least sure. ", "notes": ["With the defect in charge +4, the passivant has left the vacancy's neighbours, and bonds only to O217 and O137; 18 bonds beyond the defect's own atoms have formed or broken, so the changes include a rearrangement of the stack."], "conventions": "A shift is positive where the binding energy is higher, and counts from a layer's mean line in the clean stack: O 1s, Ga 2p and In 3d from that of the amorphous InGaZn₄O₇ and O 1s from that of the amorphous HfO₂. A mean line is that of the layer's regular inner atoms, with their mean initial state and the mean screening of up to three of them. A shift's initial-state part is that of the core's Kohn–Sham level in the ground state, and its final-state part is the rest, which comes from how the hole is screened. Where both layers have an element, each atom's shift counts from the layer in which it lies. No shift between the two layers is given, since this model's interface dipole is probably far from a real stack's. Each binding energy is calculated as a difference from the same line in a gas, and put on an absolute scale by the measured O 1s at 539.9 eV in H₂O (as given in Huang, J. Chem. Theory Comput., 20, 7990, 2024). A shift uses no measured value. The valence edge of amorphous InGaZn₄O₇ is its bulk's, at the layer's middle in the clean stack, in each functional's own bands, and a crystal's includes spin–orbit coupling. Its distance from this cell's last filled level is our DFT code's, with r²SCAN's for PBEsol. A measurement from the Fermi level is higher by that level's height over the edge. An IAO charge is an atom's charge in our DFT code's intrinsic atomic orbitals, in HSE06, without the hole. Atoms keep their numbers in the clean stack. A depth counts from the plane that divides two layers, which an interface's own atoms can lie on either side of. Interface 1 is amorphous InGaZn₄O₇ under amorphous HfO₂. Interface 2 is amorphous InGaZn₄O₇ over amorphous HfO₂. Added atoms follow the last. A change is an atom's binding energy with the defect, less its own in the clean stack. Places in Å count from the defect's centre, with z across the layers. In the model of the images the defect is three Gaussian charges of either sign, at that centre and 4 Å above and below it, which add up to its own and are fitted to the far atoms' levels.", "mean_lines_of_the_clean_stack": [{"line": "In 3d", "layer": "amorphous InGaZn₄O₇", "inner_atoms": 8, "of_which_a_hole_counts_in_the_mean": 3, "shift_eV": "the zero", "In 3d binding energy from the valence edge of amorphous InGaZn₄O₇, less that of gaseous InCl₃ from the vacuum, eV": {"HSE06": -11.06, "r²SCAN": -10.29, "PBEsol": -10.1}, "standard_deviation_of_their_initial_state_shifts_in_PBEsol_eV": 0.2, "slope_of_the_layer's_initial_state_shifts_along_z_in_PBEsol_eV_per_nm": -0.12, "part of the line that is screening by the other layers, in the continuum model, eV": -0.01}, {"line": "Ga 2p", "layer": "amorphous InGaZn₄O₇", "inner_atoms": 8, "of_which_a_hole_counts_in_the_mean": 3, "shift_eV": "the zero", "Ga 2p binding energy from the valence edge of amorphous InGaZn₄O₇, less that of gaseous GaCl₃ from the vacuum, eV": {"HSE06": -11.08, "r²SCAN": -10.32, "PBEsol": -10.09}, "standard_deviation_of_their_initial_state_shifts_in_PBEsol_eV": 0.18, "slope_of_the_layer's_initial_state_shifts_along_z_in_PBEsol_eV_per_nm": -0.12, "part of the line that is screening by the other layers, in the continuum model, eV": -0.01}, {"line": "O 1s", "layer": "amorphous InGaZn₄O₇", "inner_atoms": 44, "of_which_a_hole_counts_in_the_mean": 3, "shift_eV": "the zero", "O 1s binding energy from the valence edge of amorphous InGaZn₄O₇, eV": {"HSE06": 527.89, "r²SCAN": 528.72, "PBEsol": 529.04}, "standard_deviation_of_their_initial_state_shifts_in_PBEsol_eV": 0.29, "slope_of_the_layer's_initial_state_shifts_along_z_in_PBEsol_eV_per_nm": -0.12, "part of the line that is screening by the other layers, in the continuum model, eV": -0.01}, {"line": "O 1s", "layer": "amorphous HfO₂", "inner_atoms": 39, "of_which_a_hole_counts_in_the_mean": 3, "shift_eV": "the zero", "standard_deviation_of_their_initial_state_shifts_in_PBEsol_eV": 0.27, "slope_of_the_layer's_initial_state_shifts_along_z_in_PBEsol_eV_per_nm": 0.15, "part of the line that is screening by the other layers, in the continuum model, eV": 0.01}], "the_same_atoms_in_the_clean_stack": [{"atom": "O217", "place": "0.1 Å into the amorphous InGaZn₄O₇ from interface 1", "bonds_angstrom": {"Zn53": 1.964, "Hf162": 2.051, "Hf169": 2.242}, "bond_angles_degrees": [102, 117, 137], "iao_charge": -1.0, "O 1s shift, eV": {"HSE06": -0.75, "r²SCAN": -0.73, "PBEsol": -0.71}, "parts_of_PBEsol's_shift_eV": {"initial_state": -0.82, "final_state": 0.11}}, {"atom": "O137", "place": "2.5 Å into the amorphous InGaZn₄O₇ from interface 1", "bonds_angstrom": {"Zn28": 1.919, "Zn37": 2.121, "In14": 2.129}, "bond_angles_degrees": [95, 111, 116], "iao_charge": -1.09, "O 1s shift, eV": {"HSE06": -0.46, "r²SCAN": -0.43, "PBEsol": -0.41}, "parts_of_PBEsol's_shift_eV": {"initial_state": -0.28, "final_state": -0.13}}, {"atom": "Ga9", "place": "1.8 Å into the amorphous InGaZn₄O₇ from interface 1", "bonds_angstrom": {"O92": 1.844, "O122": 1.855, "O91": 1.86, "O83": 1.935, "O241": 2.257}, "iao_charge": 0.96, "Ga 2p shift, eV": {"HSE06": -0.46, "r²SCAN": -0.44, "PBEsol": -0.4}, "parts_of_PBEsol's_shift_eV": {"initial_state": -0.39, "final_state": -0.01}}, {"atom": "In14", "place": "2.9 Å into the amorphous InGaZn₄O₇ from interface 1", "bonds_angstrom": {"O137": 2.129, "O92": 2.133, "O190": 2.182, "O132": 2.24, "O143": 2.264, "O97": 2.288}, "iao_charge": 1.04, "In 3d shift, eV": {"HSE06": 0.02, "r²SCAN": 0.03, "PBEsol": 0.02}, "parts_of_PBEsol's_shift_eV": {"initial_state": 0.02, "final_state": 0.0}}], "with_the_defect": [{"charge": "+4", "net_spin_moment_mu_B": 0, "Fermi levels at which our DFT code's HSE06 has it lowest of the charges that stayed at the defect, in eV over the valence edge of amorphous InGaZn₄O₇ where that layer comes nearest, in a gap of 2.47 eV": [0.0, 2.47], "place": "2.0 Å into the amorphous InGaZn₄O₇ from interface 1", "new_bonds_angstrom": {"Zn32–O185": 2.0, "Zn40–O110": 2.22, "Zn53–O190": 1.99, "Zn59–O122": 2.13, "O77–Hf182": 2.68, "O82–Hf176": 2.24, "O131–Hf175": 2.3, "O137–H265": 1.0, "Hf167–O234": 2.44, "O217–H264": 0.98}, "broken_bonds_angstrom": {"Zn36–O190": 3.4, "Zn37–O220": 2.41, "Zn40–O138": 3.23, "O131–Hf162": 2.98, "O135–Hf166": 2.9, "Hf150–O234": 3.11, "Hf161–O256": 3.0, "Hf169–O217": 3.07, "Hf170–O234": 3.36, "Hf172–O251": 2.91, "Hf176–O185": 3.44, "Hf182–O192": 3.03}, "atoms_with_a_hole": [{"atom": "O217", "which": "bonded to the added H", "place": "0.7 Å into the amorphous InGaZn₄O₇ from interface 1", "bonds_angstrom": {"H264": 0.975, "Zn53": 1.957, "Hf162": 2.176}, "bond_angles_degrees": [102, 120, 130], "iao_charge": -0.95, "O 1s shift, eV": {"HSE06": 1.79, "r²SCAN": 1.76, "PBEsol": 1.56}, "parts_of_PBEsol's_shift_eV": {"initial_state": 0.82, "final_state": 0.74}, "change_eV": {"HSE06": 2.54, "r²SCAN": 2.49, "PBEsol": 2.26}, "parts_of_PBEsol's_change_eV": {"initial_state": 1.64, "final_state": 0.62}}, {"atom": "O137", "which": "bonded to the added H", "place": "2.2 Å into the amorphous InGaZn₄O₇ from interface 1", "bonds_angstrom": {"H265": 1.003, "Zn37": 2.044, "Zn28": 2.047, "In14": 2.138}, "iao_charge": -0.95, "O 1s shift, eV": {"HSE06": 2.24, "r²SCAN": 2.2, "PBEsol": 2.01}, "parts_of_PBEsol's_shift_eV": {"initial_state": 1.45, "final_state": 0.56}, "change_eV": {"HSE06": 2.7, "r²SCAN": 2.63, "PBEsol": 2.42}, "parts_of_PBEsol's_change_eV": {"initial_state": 1.73, "final_state": 0.69}}, {"atom": "Ga9", "which": "3.8 Å from the defect's centre", "place": "1.8 Å into the amorphous InGaZn₄O₇ from interface 1", "bonds_angstrom": {"O83": 1.851, "O122": 1.864, "O241": 1.868, "O91": 1.871}, "iao_charge": 1.0, "Ga 2p shift, eV": {"HSE06": 0.8, "r²SCAN": 0.73, "PBEsol": 0.68}, "parts_of_PBEsol's_shift_eV": {"initial_state": 0.8, "final_state": -0.12}, "change_eV": {"HSE06": 1.26, "r²SCAN": 1.17, "PBEsol": 1.09}, "parts_of_PBEsol's_change_eV": {"initial_state": 1.19, "final_state": -0.1}}, {"atom": "In14", "which": "5.0 Å from the defect's centre", "place": "2.9 Å into the amorphous InGaZn₄O₇ from interface 1", "bonds_angstrom": {"O190": 2.106, "O97": 2.116, "O137": 2.138, "O132": 2.158, "O143": 2.2}, "iao_charge": 1.1, "In 3d shift, eV": {"HSE06": 1.11, "r²SCAN": 1.02, "PBEsol": 0.94}, "parts_of_PBEsol's_shift_eV": {"initial_state": 0.98, "final_state": -0.04}, "change_eV": {"HSE06": 1.09, "r²SCAN": 0.99, "PBEsol": 0.92}, "parts_of_PBEsol's_change_eV": {"initial_state": 0.96, "final_state": -0.04}}], "near_atoms_angstrom": {"H264": [-0.45, -0.37, 0.54], "O240": [0.6, -0.85, -0.86], "O217": [-0.71, 0.14, 1.33], "Zn50": [1.32, 0.83, -0.03], "O111": [-1.56, 1.31, -1.3], "Zn53": [-1.88, 1.51, 0.56], "Zn34": [0.2, -2.51, 0.15], "O83": [-2.08, -1.74, -1.34], "O98": [2.56, 0.82, -1.53], "In21": [2.51, -1.08, -2.31], "Ga9": [-3.05, -2.19, 0.17], "H265": [3.92, 0.48, -0.75], "O190": [-3.81, 1.58, 1.01], "Zn37": [3.96, 0.9, 1.61], "O241": [-3.73, -1.7, 1.85], "Ga11": [3.04, 2.0, -2.82], "O137": [4.67, 0.17, -0.16], "Zn32": [-3.95, 0.48, 2.69], "In14": [-4.75, 1.43, -0.87], "Zn28": [4.77, -1.87, -0.27], "O143": [4.86, 1.99, -2.48]}, "PBEsol's initial-state changes of the near atoms' lines, with no hole, eV": {"O240 1s": 0.73, "O217 1s": 1.64, "Zn50 2p": 0.35, "O111 1s": 0.65, "Zn53 2p": 0.47, "Zn34 2p": 0.68, "O83 1s": 0.59, "O98 1s": 0.71, "In21 3d": 0.66, "Ga9 2p": 1.19, "O190 1s": 1.47, "Zn37 2p": 0.76, "O241 1s": 0.99, "Ga11 2p": 0.74, "O137 1s": 1.73, "Zn32 2p": 0.52, "In14 3d": 0.96, "Zn28 2p": 0.46, "O143 1s": 0.49}}], "agreement_of_the_functionals_on_the_changes": {"margin": 0.1, "all methods": {"on_each_atom's_sign": {"agree": 4, "disagree": 0}, "on_each_pair's_order": {"agree": 6, "disagree": 0}}, "r²SCAN against HSE06": {"on_each_atom's_sign": {"agree": 4, "disagree": 0}, "on_each_pair's_order": {"agree": 6, "disagree": 0}, "mean_difference": -0.0775, "mean_absolute_difference_as_percent_of_the_mean_size": 4.1, "mean_absolute_difference_in_changes_between_atoms_as_percent_of_their_mean_size": 2.8}, "PBEsol against HSE06": {"on_each_atom's_sign": {"agree": 4, "disagree": 0}, "on_each_pair's_order": {"agree": 6, "disagree": 0}, "mean_difference": -0.225, "mean_absolute_difference_as_percent_of_the_mean_size": 11.9, "mean_absolute_difference_in_changes_between_atoms_as_percent_of_their_mean_size": 7.2}}, "median minutes for one hole on 32 CPUs, with each functional starting from the last one's orbitals": {"PBEsol": 7.8, "r²SCAN": 7.2, "HSE06": 71.3}, "run_times": ["single points of the ground state in VASP, in PBEsol, then r²SCAN, then HSE06, 2 runs (263 to 264 atoms): 6,777 to 8,719 s each on 32 vCPUs (AMD EPYC).", "single points with a core hole in VASP, in PBEsol, then r²SCAN, then HSE06, 20 runs (263 to 264 atoms): 3,992 to 9,411 s each on 32 vCPUs (AMD EPYC, Intel Xeon)."]}